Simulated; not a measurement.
{"formula": "Cu4Ti7S16", "space_group": "R3m", "property": "surface energy and work function", "of": {"face": "(0 0 0 1)", "terminations": ["Cu, with 4 S at 0.74 Å, 3 Ti at 2.10 Å, 4 S at 3.52 Å, Cu at 4.23 Å and Ti at 5.16 Å beneath it as cut", "Cu, with Cu at 0.77 Å, 4 S at 1.52 Å, 3 Ti at 2.88 Å, 4 S at 4.28 Å and Ti at 5.60 Å beneath it as cut"]}, "method": {"name": "r²SCAN on a slab", "program": "dft", "known_error": "In our r²SCAN tests, work functions were 0.2 eV too low on average and up to 0.7 (37 faces of 16 crystals), and five elements' mean surface energies within 21% of measurement; compounds' are untested."}, "notes": ["The surface stress is rough: in our test on one face of a metal, it went from 0.8 to 1.9 N/m with the mesh and the thickness.", "The cut breaks 11.7 Cu–S (2.28 to 2.48 Å) bonds per nm², for the two new faces together.", "The slab's two sides differ, so its energy and stress are their means, and any pair of numbers is in the order of the terminations.", "The slab is bare and stoichiometric. A learned potential (PET-OMat) chose its cut and starting positions, from which r²SCAN relaxed it, with its middle held. A reconstruction may have been missed, and no other thickness was tried.", "The remaining notes are on the crystal's structure and ground state.", "r²SCAN puts Cu's and Ag's filled d levels too high, so such a compound's gap is typically 0.6 to 1.1 eV too narrow, and can close."], "caution": "Some of these results are doubtful; see the notes after them.", "structure": {"cell": {"a": 7.036, "c": 34.608}, "sites": [["Cu", "3a", 0, 0, 0], ["Cu", "3a", 0, 0, 0.1221], ["Cu", "3a", 0, 0, 0.3108], ["Cu", "3a", 0, 0, 0.6218], ["Ti", "3a", 0, 0, 0.8157], ["Ti", "9b", 0.1627, 0.8373, 0.3939], ["Ti", "9b", 0.1677, 0.8323, 0.8944], ["S", "3a", 0, 0, 0.1875], ["S", "3a", 0, 0, 0.4337], ["S", "3a", 0, 0, 0.6879], ["S", "3a", 0, 0, 0.9342], ["S", "9b", 0.1574, 0.8426, 0.7689], ["S", "9b", 0.16, 0.84, 0.2667], ["S", "9b", 0.1726, 0.8274, 0.5203], ["S", "9b", 0.1727, 0.8273, 0.0215]], "relaxed_in": "r²SCAN", "starting_structure": "a guess, made by putting other elements into another crystal's structure, and relaxing or resizing it with learned potentials", "slab": {"atoms": 27, "thickness_A": 11.5, "surface_cell": {"a": 7.04, "b": 7.04, "gamma": 120.0}}}, "values": {"mean_surface_energy_J_per_m2": 0.37, "work_function_eV": [5.83, 4.26], "mean_tensile_surface_stress_averaged_over_directions_N_per_m": -1.0, "outer_atoms_move_out_from_slab_middle_A": [{"Cu": -0.74}, {"Cu": -0.79}]}, "ground_state": {"method": "r²SCAN", "program": "dft", "energy_above_hull_meV_per_atom": 0, "magnetic_order": "none"}, "notes_on_the_results": {"notes": ["The atoms of so soft a crystal can stay where the learned potential left them, with forces under the limit, so the outer atoms' moves are unsure.", "Another cut of this face gives 0.34 J/m², as the mean of its two sides."]}, "run_times": {"this_property": ["The learned potential PET-OMat, first guess at the structure, which DFT may not use (27 atoms): 12 s on 4 vCPUs (AMD EPYC).", "The learned potential PET-OMat, screening and relaxations of candidate slabs, 4 runs: from 2.1 min (at most 112 atoms, 1 face) to 12 min (at most 112 atoms, 12 faces) on 16 vCPUs (AMD EPYC), summing to 22 min.", "r²SCAN relaxation in a fixed cell, 5 runs (cell with vacuum): from 51 s (27 atoms, 36 k-points, 5 steps) to 5.3 min (81 atoms, 18 k-points, 7 steps) on 16 vCPUs, summing to 13 min.", "r²SCAN single point, 10 runs: from 18 s (27 atoms, 64 k-points, cell with vacuum) to 8.8 min (54 atoms, 240 k-points) on 16 vCPUs (Intel Xeon), summing to 38 min.", "Together these used 19 vCPU-hours.", "These runs were for 5 cuts of its faces together."]}}